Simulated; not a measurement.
{"formula": "Sc2TiAl3", "space_group": "P6_3/mmc", "property": "a calculation that gave no result", "of": {"calculation": "magnetocrystalline anisotropy", "settings": {"functional": "r2SCAN", "self-consistent": false}}, "method": {"name": "magnetocrystalline anisotropy, for the crystal as relaxed in r²SCAN", "program": "dft"}, "caution": "The crystal's structure or ground state is in some doubt; see the notes after the results.", "structure": {"cell": {"a": 5.494, "c": 8.653}, "sites": [["Sc", "4f", "1/3", "2/3", 0.051], ["Ti", "2a", 0, 0, 0], ["Al", "6h", 0.8289, 0.6578, 0.25]], "relaxed_in": "r²SCAN", "starting_structure": "a calculated one from the Alexandria database"}, "ground_state": {"method": "r²SCAN", "program": "dft", "energy_above_hull_meV_per_atom": 42, "magnetic_order": "antiferromagnetic"}, "notes_on_the_results": {"notes": ["The anisotropy is not settled, since the spins' response to spin–orbit coupling could not be solved.", "The remaining notes are on the crystal's structure and ground state.", "DFT often gives a metal weak moments that the real one lacks, so this one's may not be real."]}, "run_times": {"this_calculation": ["r²SCAN single point with force-theorem magnetic anisotropy, stopped by an error (24 atoms, 108 k-points, spin-polarised): 2.3 min on 16 vCPUs (AMD EPYC)."]}}